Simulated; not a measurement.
{"formula": "NaPdInF6", "space_group": "P-31c", "property": "orbital make-up of the electronic states", "method": {"name": "r²SCAN, with Löwdin's projections of the states", "program": "our DFT code", "known_error": "In our tests on 61 crystals, our DFT code and VASP agreed within 0.05 eV on a centre and 1 point on a share nine times in ten, but another choice of orbitals often changes a share by 10 to 60% of itself, and typically moves a centre by 0.1 eV, or by 0.3 for an early metal's d and 0.7 for a metal's p."}, "notes": ["Our DFT code projects the states on free atoms' orbitals, made orthogonal by Löwdin's method, and our own script averages over energy, so counts and shares are approximate.", "A shell's centre is the mean energy of the middle 80% of its filled states, over all its element's atoms, and its marks are the means around their 10% and 90% points. Its count includes its share of the bonds, so a formally empty shell has one too.", "What a shell has below the lowest energy that is counted, as in the 2s bands of N, O and F, is left out, so its count can be short.", "Energies are from the valence-band top, and states are counted down to −12 eV, or −17 for In 5s. A shell may have gaps between its marks, so its centre is a mean and needn't be a level. Weight in a distant band can pull a mark far out, and the centre too.", "The shares of the highest filled and the lowest empty state are means over any states that are degenerate with them. Those within 0.3 eV can differ, since a flatter band nearby can outweigh that state.", "The rest of the states lies in shells that aren't named, such as most elements' outer s, or in no orbital, as between the atoms. Most metals' empty p shells aren't projected on, so their neighbours' counts and shares take in part of that weight.", "These states are calculated without spin–orbit coupling, which would split In 5p.", "The remaining notes are on the crystal's structure and ground state.", "r²SCAN can choose the wrong magnetic order, or give one to a crystal that really has none."], "caution": "The crystal's structure or ground state is in some doubt; see the notes after the results.", "values": {"filled_shells": {"Pd 4d": {"electrons_per_atom": 8.3, "centre_eV": -1.43, "lower_mark_eV": -4.7, "upper_mark_eV": -0.1}, "In 5s": {"electrons_per_atom": 0.4, "centre_eV": -5.84, "lower_mark_eV": -5.9, "upper_mark_eV": -4.4}, "In 5p": {"electrons_per_atom": 0.5, "centre_eV": -4.35, "lower_mark_eV": -5.0, "upper_mark_eV": -2.7}, "F 2p": {"electrons_per_atom": 5.6, "centre_eV": -3.35, "lower_mark_eV": -4.9, "upper_mark_eV": -2.0}}, "shares_within_0.3_eV_of_the_valence_band_top_percent": {"Pd 4d": 55, "F 2p": 41, "the rest": 3}, "shares_within_0.3_eV_of_the_conduction_band_bottom_percent": {"Pd 4d": 75, "F 2p": 20, "In 5p": 1, "the rest": 3}, "shares_of_the_highest_filled_state_percent": {"Pd 4d": 54, "F 2p": 43, "the rest": 3}, "shares_of_the_lowest_empty_state_percent": {"Pd 4d": 76, "F 2p": 19, "In 5p": 1, "the rest": 4}, "other_spins_edge_below_the_valence_band_top_eV": 0.33, "other_spins_edge_above_the_conduction_band_bottom_eV": 1.14, "top_and_bottom_have_opposite_spins": true}, "structure": {"cell": {"a": 5.635, "c": 9.322}, "sites": [["Na", "2b", 0, 0, 0], ["Pd", "2c", "1/3", "2/3", 0.25], ["In", "2d", "2/3", "1/3", 0.25], ["F", "12i", 0.0128, 0.3555, 0.6327]], "relaxed_in": "r²SCAN", "starting_structure": "a calculated one from the Alexandria database"}, "ground_state": {"method": "r²SCAN", "program": "our DFT code", "energy_above_hull_meV_per_atom": 33, "magnetic_order": "ferromagnetic", "kind_of_order_is_decided_in_this_method": false}, "notes_on_the_results": {"notes": ["The remaining notes are on the crystal's structure and ground state.", "The magnetic order is undecided, since the lowest states are too close to rank with confidence.", "Without a U, the gap in r²SCAN of a compound with moments on an open d shell can be several times too narrow."]}, "run_times": {"this_property": ["Our DFT code, r²SCAN single point with density of states (18 atoms, 75 k-points, 864-point k-mesh for the density of states, spin-polarised): 75 s on 16 vCPUs (Intel Xeon)."]}}